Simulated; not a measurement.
{"formula": "Cs6U5O12(AsO4)4", "space_group": "P-1", "property": "electric field gradients and quadrupole couplings", "method": {"name": "r²SCAN", "program": "dft", "known_error": "In our tests on 74 crystals, 83 quadrupole couplings of various elements lay typically 10% from the measured ones, and within 25% four times in five, though small ones can be far off."}, "notes": ["The gradients are for atoms at rest. Vzz is the tensor's principal value of largest size. A coupling is the size of eQVzz/h, for the isotope's tabulated quadrupole moment Q (Stone, IAEA, INDC(NDS)-0833, 2021). A site's number counts its element's sites in the structure's order. The gradients are calculated with harder PAW data than usual, which can change the gradients at elements other than U by about a tenth.", "Spin–orbit coupling is left out, which can move the gradients at and beside U. In our tests it moved some heavy elements' by next to nothing, and Bi's in Bi₂Se₃ by over half.", "The remaining notes are on the crystal's structure and ground state.", "Where empty 5f levels set the gap, that in r²SCAN can be far narrower than a hybrid functional's, and we haven't tested it against measurement.", "With spin–orbit coupling a gap in r²SCAN is usually too narrow, so it needn't be nearer the real one than the gap without."], "caution": "Some of these results are doubtful; see the notes after them.", "values": {"sites": {"Cs1": {"Vzz_1e21_V_per_m2": 8.56, "asymmetry": 0.74, "isotope": "133Cs", "quadrupole_coupling_size_MHz": 0.71, "highest_NQR_line_MHz": 0.143}, "Cs2": {"Vzz_1e21_V_per_m2": -4.26, "asymmetry": 0.93, "isotope": "133Cs", "quadrupole_coupling_size_MHz": 0.353, "highest_NQR_line_MHz": 0.069}, "Cs3": {"Vzz_1e21_V_per_m2": 8.76, "asymmetry": 0.4, "isotope": "133Cs", "quadrupole_coupling_size_MHz": 0.727, "highest_NQR_line_MHz": 0.153}, "U1": {"Vzz_1e21_V_per_m2": -87.5, "asymmetry": 0.5, "Vzz_axis": "at 89° to its shortest bond (to O)"}, "U2": {"Vzz_1e21_V_per_m2": 88.9, "asymmetry": 0.24, "Vzz_axis": "towards a neighbouring O"}, "U3": {"Vzz_1e21_V_per_m2": 83.8, "asymmetry": 0.18, "Vzz_axis": "towards a neighbouring O"}, "As1": {"Vzz_1e21_V_per_m2": -9.88, "asymmetry": 0.93, "isotope": "75As", "quadrupole_coupling_size_MHz": 74.3, "highest_NQR_line_MHz": 42.1}, "As2": {"Vzz_1e21_V_per_m2": -9.56, "asymmetry": 0.56, "isotope": "75As", "quadrupole_coupling_size_MHz": 71.9, "highest_NQR_line_MHz": 37.8}, "O1": {"Vzz_1e21_V_per_m2": 12.4, "asymmetry": 0.03, "isotope": "17O", "quadrupole_coupling_size_MHz": 7.69, "highest_NQR_line_MHz": 2.31}, "O2": {"Vzz_1e21_V_per_m2": 11.1, "asymmetry": 0.32, "isotope": "17O", "quadrupole_coupling_size_MHz": 6.84, "highest_NQR_line_MHz": 2.01}, "O3": {"Vzz_1e21_V_per_m2": 11.4, "asymmetry": 0.38, "isotope": "17O", "quadrupole_coupling_size_MHz": 7.05, "highest_NQR_line_MHz": 2.06}, "O4": {"Vzz_1e21_V_per_m2": 12.6, "asymmetry": 0.05, "isotope": "17O", "quadrupole_coupling_size_MHz": 7.78, "highest_NQR_line_MHz": 2.33}, "O5": {"Vzz_1e21_V_per_m2": -4.11, "asymmetry": 0.17, "isotope": "17O", "quadrupole_coupling_size_MHz": 2.55, "highest_NQR_line_MHz": 0.759}, "O6": {"Vzz_1e21_V_per_m2": 11.1, "asymmetry": 0.44, "isotope": "17O", "quadrupole_coupling_size_MHz": 6.86, "highest_NQR_line_MHz": 1.99}, "O7": {"Vzz_1e21_V_per_m2": 11.3, "asymmetry": 0.24, "isotope": "17O", "quadrupole_coupling_size_MHz": 7.02, "highest_NQR_line_MHz": 2.08}, "O8": {"Vzz_1e21_V_per_m2": 1.13, "asymmetry": 0.67, "isotope": "17O", "quadrupole_coupling_size_MHz": 0.701, "highest_NQR_line_MHz": 0.196}, "O9": {"Vzz_1e21_V_per_m2": 1.1, "asymmetry": 0.38, "isotope": "17O", "quadrupole_coupling_size_MHz": 0.68, "highest_NQR_line_MHz": 0.198}, "O10": {"Vzz_1e21_V_per_m2": -1.51, "asymmetry": 0.76, "isotope": "17O", "quadrupole_coupling_size_MHz": 0.932, "highest_NQR_line_MHz": 0.257}, "O11": {"Vzz_1e21_V_per_m2": 1.31, "asymmetry": 0.1, "isotope": "17O", "quadrupole_coupling_size_MHz": 0.808, "highest_NQR_line_MHz": 0.242}, "O12": {"Vzz_1e21_V_per_m2": 1.34, "asymmetry": 0.28, "isotope": "17O", "quadrupole_coupling_size_MHz": 0.827, "highest_NQR_line_MHz": 0.244}, "O13": {"Vzz_1e21_V_per_m2": 13.8, "asymmetry": 0.15, "isotope": "17O", "quadrupole_coupling_size_MHz": 8.52, "highest_NQR_line_MHz": 2.55}, "O14": {"Vzz_1e21_V_per_m2": 14.0, "asymmetry": 0.05, "isotope": "17O", "quadrupole_coupling_size_MHz": 8.65, "highest_NQR_line_MHz": 2.59}}}, "structure": {"cell": {"a": 7.831, "b": 9.364, "c": 11.99, "alpha": 75.54, "beta": 73.59, "gamma": 86.7}, "sites": [["Cs", "2i", 0.3787, 0.2989, 0.0297], ["Cs", "2i", 0.4358, 0.3747, 0.3718], ["Cs", "2i", 0.4925, 0.1233, 0.7336], ["U", "1a", 0, 0, 0], ["U", "2i", 0.0116, 0.6239, 0.2216], ["U", "2i", 0.0493, 0.0161, 0.6557], ["As", "2i", 0.105, 0.6888, 0.5069], ["As", "2i", 0.1358, 0.6769, 0.8845], ["O", "2i", 0.0151, 0.4332, 0.1317], ["O", "2i", 0.0235, 0.7225, 0.3838], ["O", "2i", 0.0259, 0.7427, 0.0083], ["O", "2i", 0.0363, 0.424, 0.3763], ["O", "2i", 0.04, 0.1179, 0.8116], ["O", "2i", 0.0755, 0.8675, 0.5215], ["O", "2i", 0.1688, 0.8329, 0.7701], ["O", "2i", 0.1737, 0.0562, 0.265], ["O", "2i", 0.228, 0.391, 0.7327], ["O", "2i", 0.2385, 0.0153, 0.9814], ["O", "2i", 0.2524, 0.6339, 0.1765], ["O", "2i", 0.2724, 0.0844, 0.5733], ["O", "2i", 0.315, 0.6406, 0.4766], ["O", "2i", 0.3292, 0.6023, 0.891]], "relaxed_in": "r²SCAN", "starting_structure": "a measured one from the Crystallography Open Database"}, "ground_state": {"method": "r²SCAN", "program": "dft", "energy_above_hull_meV_per_atom": 0, "magnetic_order": "none"}, "notes_on_the_results": {"notes": ["Where the asymmetry is near 1, Vzz's sign and axis say little.", "The remaining notes are on the crystal's structure and ground state.", "The ground state's band edges weren't searched for again with spin–orbit coupling, so its gap with that may be too wide."]}, "run_times": {"this_property": ["r²SCAN single point with electric field gradients (43 atoms, 60 k-points, 800 eV cutoff): 4.5 min on 16 vCPUs (AMD EPYC)."]}}